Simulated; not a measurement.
{"formula": "Ta4C3N", "space_group": "Pm-3m", "property": "vacancy", "of": {"defect": "Ta vacancy", "site": ["Ta", "3c", 0, 0.5, 0.5], "charge": 0}, "method": {"name": "r²SCAN supercell, relaxed in a fixed cell", "program": "dft", "known_error": "In 25 pure metals the vacancy's energy was 0.3 eV from the measured one on average and up to 1.1 eV off; no alloy or metallic compound was checked, and of magnetic compounds only two oxides, whose O vacancies were 0.3 and 0.9 eV too high."}, "notes": ["It is in a supercell of 72 atoms that repeats every 9.9 Å.", "In the compound the chemical potential of Ta is at most its element's, and wherever it is lower, the vacancy costs less by as much.", "An element's sites are numbered in the order in which the structure lists them.", "The values leave out spin–orbit coupling."], "structure": {"cell": {"a": 4.445}, "sites": [["Ta", "1a", 0, 0, 0], ["Ta", "3c", 0, 0.5, 0.5], ["C", "3d", 0.5, 0, 0], ["N", "1b", 0.5, 0.5, 0.5]], "relaxed_in": "r²SCAN", "starting_structure": "an ordered model of a disordered alloy, made by putting other elements into a structure from the Materials Project or the Crystallography Open Database and relaxing it with the learned potential PET-OMat"}, "values": {"formation_energy_with_its_atom_put_in_its_element_eV": 1.53, "the_same_with_no_atom_moved_eV": 2.41, "element_as": "bcc Ta (space group Im-3m)", "change_of_net_moment_muB": 0.0}, "ground_state": {"method": "r²SCAN", "program": "dft", "energy_above_hull_meV_per_atom": 81, "magnetic_order": "none"}, "notes_on_the_results": {"notes": ["Of the sites that DFT relaxed, the cheapest is Ta2.", "Relaxing moves the nearest atoms: 4 C by 0.04 Å outwards; 2 N by 0.04 Å outwards.", "A learned potential (PET-OMat) gave DFT its first guesses, and found no other low minimum by pushing the atoms around this vacancy. A further starting structure for DFT had two opposite C inside the vacancy as a dimer, which published calculations find lowest in rock-salt carbides of Ti, Zr, Hf and V, though not of Nb or Ta (Smirnova et al., arXiv:2310.04841). That gave no lower form. Also relaxed: Ta1 from its first guess, 1.47 eV higher (its largest move is Ta's 0.11 Å); Ta1 from a starting structure with a dimer, 6.69 eV higher (its largest move is C's 2.34 Å and its shortest new contact is C–C at 1.48 Å). That comparison is only on the relaxation's coarser k-points."]}, "run_times": {"this_property": ["The learned potential PET-OMat, relaxations of a supercell with a vacancy (71 atoms, 2 defect positions): 34 s on 16 vCPUs (AMD EPYC).", "r²SCAN relaxation in a fixed cell, 4 runs (3×3×3 k-mesh): from 31 s to 53 s (both of those: 71 atoms, 7 steps) on 16 vCPUs (AMD EPYC), summing to 3.1 min.", "r²SCAN single point, 9 runs (71 atoms): from 17 s (3×3×3 k-mesh) to 2.3 min (162 k-points) on 16 vCPUs (AMD EPYC), summing to 8.3 min.", "r²SCAN single point, 2 runs (8 atoms): 9 s (1,458 k-points) and 16 s (243 k-points) on 4 vCPUs (AMD EPYC).", "Together these used 3.2 vCPU-hours.", "Its runs, timed or not, include those on the perfect crystal, but not any shared ones behind its element's energy."]}}